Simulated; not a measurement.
{"formula": "Rb2Hg3Te4", "space_group": "Pbcn", "property": "spin–orbit splittings at the band edges", "method": {"name": "r²SCAN with spin–orbit coupling", "program": "dft", "known_error": "In our tests on 11 semiconductors with no atom heavier than tellurium, r²SCAN's split-off energies were typically 5% under the measured ones (in Carrier and Wei, arXiv:cond-mat/0403409), while its gaps are usually too narrow, and its spin splittings have had only one test against measurement (Sakano et al., arXiv:1205.3005)."}, "notes": ["The bands, and so the gap, were made self-consistent with spin–orbit coupling, with no atom moved.", "The crystal has an inversion, which with time reversal keeps every level twofold, so no band's spins are split.", "The remaining notes are on the crystal's structure and ground state.", "The gap in r²SCAN+rVV10 is typically 20 to 30% too narrow, by our tests.", "With spin–orbit coupling a gap in r²SCAN+rVV10 is usually too narrow, so it needn't be nearer the real one than the gap without."], "caution": "The crystal's structure or ground state is in some doubt; see the notes after the results.", "structure": {"cell": {"a": 12.15, "b": 7.313, "c": 14.435}, "sites": [["Rb", "8d", 0.1341, 0.1581, 0.0444], ["Hg", "4c", 0, 0.3958, 0.25], ["Hg", "8d", 0.1548, 0.1598, 0.7519], ["Te", "8d", 0.0762, 0.3602, 0.6085], ["Te", "8d", 0.1554, 0.1652, 0.3439]], "relaxed_in": "r²SCAN+rVV10", "starting_structure": "a calculated one from the Materials Project"}, "values": {"r²SCAN_gap_without_the_coupling_eV": 1.55, "r²SCAN_gap_with_the_coupling_eV": 1.38, "valence_top_at": "Γ", "conduction_bottom_at": "Γ", "valence_spin_splitting_meV": 0, "valence_spin_splitting_coefficient_α_eV_Å": 0, "conduction_spin_splitting_meV": 0, "conduction_spin_splitting_coefficient_α_eV_Å": 0}, "ground_state": {"method": "r²SCAN+rVV10", "program": "dft", "energy_above_hull_meV_per_atom": 0, "magnetic_order": "none"}, "notes_on_the_results": {"notes": ["Without the coupling, the valence edge at Γ has three levels within 70 meV. With it, the second pair of levels there lies 74 meV lower than the first, and the third 119 meV lower. The closest fit to one threefold level has a split-off energy of 80 meV, with the reverse of the coupling's sign in p orbitals. That doesn't count as a value, since without the coupling another level lies only 81 meV beyond them, and may be among those pairs.", "Without the coupling, the conduction edge isn't a threefold level that lies clear of the other bands, so it gets no split-off energy.", "The remaining notes are on the crystal's structure and ground state.", "The ground state's band edges weren't searched for again with spin–orbit coupling, so its gap with that may be too wide."]}, "run_times": {"this_property": ["r²SCAN single point (36 atoms, 8 k-points): 47 s on 4 vCPUs (Intel Xeon).", "r²SCAN single point (36 atoms, 45 k-points): 24 s on 16 vCPUs (Intel Xeon).", "r²SCAN single point with band energies, 2 runs (36 atoms, 8 k-points): 12 s (bands at 5 k-points) and 43 s (bands at 52 k-points) on 16 vCPUs (Intel Xeon).", "r²SCAN+SOC single point with band energies (36 atoms, 8 k-points, with a search for the band edges over many further k-points): 74 s on 16 vCPUs (Intel Xeon).", "Together these used 44 vCPU-minutes."]}}